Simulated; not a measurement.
{"formula": "Mg2Pd3P", "space_group": "R-3m", "property": "plasma frequency and Fermi velocity", "method": {"name": "r²SCAN", "program": "The DFT code and BoltzTraP2 26.3.1", "known_error": "In our tests on 28 metals, its plasma frequencies missed the measured ones by 13% in the median and were mostly too high, most of all in the magnets Fe and FeSn, at 1.7 and 2.6 times the measured."}, "notes": ["BoltzTraP2 interpolated the bands from 231 irreducible k-points. The sums over the Fermi surface are at 300 K, without spin–orbit coupling. The plasma frequency is Drude's, unscreened. All electrons are taken to have one mean free path λ, which isn't calculated. Correlations that make electrons heavier are left out."], "values": {"plasma_frequency_eV": 5.1, "rms_fermi_velocity_1e5_m_per_s": 5.63, "resistivity_times_mean_free_path_1e-16_ohm_m2": 11.7, "lowest_plasma_frequency_eV": 4.44, "highest_plasma_frequency_eV": 6.21, "resistivity_times_mean_free_path_along_best_axis_1e-16_ohm_m2": 8.77, "resistivity_times_mean_free_path_along_worst_axis_1e-16_ohm_m2": 14.0}, "structure": {"cell": {"a": 5.439, "c": 11.107}, "sites": [["Mg", "6c", 0, 0, 0.3724], ["Pd", "9d", 0.5, 0, 0.5], ["P", "3a", 0, 0, 0]], "relaxed_in": "r²SCAN", "starting_structure": "a calculated one from the Alexandria database"}, "ground_state": {"method": "r²SCAN", "program": "dft", "energy_above_hull_meV_per_atom": 56, "magnetic_order": "none"}, "notes_on_the_results": {"notes": ["The plasma frequency is 4.44 eV in the ab plane and 6.21 along c, with a root mean square of 5.10. On their own k-mesh, these sums have 0.50 states per eV and atom at the Fermi level.", "The resistivity times λ is 14.0 × 10⁻¹⁶ Ω m² in the ab plane and 8.77 along c, with a harmonic mean of 11.7."]}, "run_times": {"this_property": ["r²SCAN single point with band energies, 3 runs (6 atoms, 8×8×8 k-mesh): from 14 s (bands at 116 k-points) to 18 s (bands at 231 k-points) on 4 vCPUs (AMD EPYC), summing to 49 s.", "BoltzTraP2, band interpolation and Boltzmann transport, 2 runs (6 atoms, 4 bands): 8 s (116 irreducible k-points) and 8 s (231 irreducible k-points) on 4 vCPUs (AMD EPYC).", "Together these used 4.3 vCPU-minutes."]}}